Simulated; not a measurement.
{"series": "cyclo[CCH2CHCHCHCHCHCH]*, on the clean faces of conductors", "what_changes": "the face", "about": "These values are gathered from the members' own records, and the series may have further members that aren't given here. A pair of members is compared in the methods that have both. The methods disagree on it if two put it in opposite orders, each by more than any stated margin, and it's otherwise too close to tell if one is within that margin. Signs are counted likewise. A percentage is null where the mean size is within the margin. Agreement between methods doesn't show that they're right.", "quantities": [{"quantity": "the energy of 8 CH4(g) → cyclo[CCH2CHCHCHCHCHCH]* + 12 H2(g), in eV", "methods_and_checks": ["Plane-wave PAW DFT. rev-vdW-DF2 made the structures and vibrations, from starts that learned potentials proposed, and r²SCAN+rVV10, optB88-vdW and RPBE are single points on those structures. optB88-vdW is close kin to rev-vdW-DF2, so their agreement shows little, and RPBE has no dispersion, so it binds large fragments too weakly. A star marks what is adsorbed. Each fragment is alone in its cell on a clean face, where a film that grows is crowded and rough. Energies are electronic, with no zero-point energy unless they say so. Against 9 binding energies of H, O and small molecules on Ru, Rh and Ir, derived from measurements, the mean absolute error was 0.33 eV (29% of the mean size) in rev-vdW-DF2, 0.49 (43%) in r²SCAN+rVV10, 0.33 (29%) in optB88-vdW and 0.29 (25%) in RPBE. In rev-vdW-DF2, all of them were too strong. RPBE's error is mostly that of NH₃ and two alkanes, which it binds too weakly or not at all. In rev-vdW-DF2, 7 differences between them of over 0.2 eV (0.61 on average) were 25% off, and 100% had the right sign. So rev-vdW-DF2 missed our pass mark (0.2 eV and 25%, with differences under 50% off and 85% right in sign). Trends between faces are barely tested. No measured case had a halogen, a precursor or a large ligand, or was on Mo or a compound."], "members": [{"member": "PtSi(011)", "rev-vdW-DF2": 7.97, "r²SCAN+rVV10": 8.83, "optB88-vdW": 7.81, "RPBE": 10.0}, {"member": "θ-CuAl₂(001)", "rev-vdW-DF2": 8.51, "r²SCAN+rVV10": 9.76, "optB88-vdW": 8.32, "RPBE": 10.84}], "agreement": {"margin": 0.05, "all methods but RPBE": {"on_each_member's_sign": {"agree": 2, "disagree": 0}, "on_each_pair's_order": {"agree": 1, "disagree": 0}}, "all methods": {"on_each_member's_sign": {"agree": 2, "disagree": 0}, "on_each_pair's_order": {"agree": 1, "disagree": 0}}, "r²SCAN+rVV10 against rev-vdW-DF2": {"on_each_member's_sign": {"agree": 2, "disagree": 0}, "on_each_pair's_order": {"agree": 1, "disagree": 0}, "mean_difference": 1.06, "mean_absolute_difference_as_percent_of_the_mean_size": 12.8, "mean_absolute_difference_in_changes_between_members_as_percent_of_their_mean_size": 72.2}, "optB88-vdW against rev-vdW-DF2": {"on_each_member's_sign": {"agree": 2, "disagree": 0}, "on_each_pair's_order": {"agree": 1, "disagree": 0}, "mean_difference": -0.175, "mean_absolute_difference_as_percent_of_the_mean_size": 2.1, "mean_absolute_difference_in_changes_between_members_as_percent_of_their_mean_size": 5.6}, "RPBE against rev-vdW-DF2": {"on_each_member's_sign": {"agree": 2, "disagree": 0}, "on_each_pair's_order": {"agree": 1, "disagree": 0}, "mean_difference": 2.18, "mean_absolute_difference_as_percent_of_the_mean_size": 26.5, "mean_absolute_difference_in_changes_between_members_as_percent_of_their_mean_size": 55.6}}}]}